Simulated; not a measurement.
{"formula": "Sr3AlHO4", "space_group": "I4/mcm", "property": "electric field gradients and quadrupole couplings", "method": {"name": "r²SCAN", "program": "dft", "known_error": "In our tests on 74 crystals, 83 quadrupole couplings of various elements lay typically 10% from the measured ones, and within 25% four times in five, though small ones can be far off."}, "notes": ["The gradients are for atoms at rest. Vzz is the tensor's principal value of largest size. A coupling is the size of eQVzz/h, for the isotope's tabulated quadrupole moment Q (Stone, IAEA, INDC(NDS)-0833, 2021). A site's number counts its element's sites in the structure's order.", "Our tests had no ²H. Where water or a CH₃, NH₃ or NH₄ group turns, a measured coupling is an average, and can be far smaller.", "The remaining notes are on the crystal's structure and ground state.", "The gap in r²SCAN is typically 20 to 30% too narrow, by our tests."], "structure": {"cell": {"a": 6.735, "c": 11.178}, "sites": [["Sr", "4a", 0, 0, 0.25], ["Sr", "8h", 0.1681, 0.6681, 0], ["Al", "4b", 0, 0.5, 0.25], ["O", "16l", 0.1428, 0.6428, 0.3518], ["H", "4c", 0, 0, 0]], "relaxed_in": "r²SCAN", "starting_structure": "a calculated one from the Open Quantum Materials Database"}, "values": {"sites": {"Sr1": {"Vzz_1e21_V_per_m2": 4.89, "asymmetry": 0.0, "isotope": "87Sr", "quadrupole_coupling_size_MHz": 36.1, "highest_NQR_line_MHz": 6.01}, "Sr2": {"Vzz_1e21_V_per_m2": 4.42, "asymmetry": 0.27, "isotope": "87Sr", "quadrupole_coupling_size_MHz": 32.6, "highest_NQR_line_MHz": 5.4}, "Al": {"Vzz_1e21_V_per_m2": -1.57, "asymmetry": 0.0, "Vzz_axis": "along c", "isotope": "27Al", "quadrupole_coupling_size_MHz": 5.58, "highest_NQR_line_MHz": 1.67}, "O": {"Vzz_1e21_V_per_m2": -2.3, "asymmetry": 0.31, "isotope": "17O", "quadrupole_coupling_size_MHz": 1.42, "highest_NQR_line_MHz": 0.419}, "H": {"Vzz_1e21_V_per_m2": -0.145, "asymmetry": 0.0, "isotope": "2H", "quadrupole_coupling_size_MHz": 0.01, "highest_NQR_line_MHz": 0.008}}}, "ground_state": {"method": "r²SCAN", "program": "dft", "energy_above_hull_meV_per_atom": 0, "magnetic_order": "none"}, "notes_on_the_results": {"notes": ["By Löwdin's projections, Al's p orbital along the axis of Vzz holds 0.45 electrons, and the two across it 0.44 each on average. These counts move charge from anions to cations, so they compare only between sites with like neighbours, and to about 0.03 electron. In our tests an imbalance of under 0.2 electron followed the gradient poorly."]}, "run_times": {"this_property": ["r²SCAN single point with electric field gradients (18 atoms, 144 k-points): 9 s on 4 vCPUs (AMD EPYC).", "r²SCAN single point (18 atoms, 144 k-points): 15 s on 4 vCPUs (AMD EPYC).", "Together these used 96 vCPU-seconds."]}}